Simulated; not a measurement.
{"formula": "BaSO4", "space_group": "Pnma", "property": "the elastic constants, and the bulk, shear and Young's moduli", "method": {"name": "small strains, starting from the crystal as relaxed in rev-vdW-DF2", "program": "VASP 6.6.1", "run_in": "rev-vdW-DF2", "as_run": ["VASP strained the relaxed crystal, in rev-vdW-DF2."], "in_general": "The cell is strained slightly along each independent direction, its atoms are relaxed, and the elastic constants are read from the stresses, in the ground state's own method and magnetic order. The moduli are Hill's means for a dense polycrystal at 0 K. They say how a perfect crystal gives at first, and nothing of when it yields or breaks. Our DFT code, VASP or ABINIT gives the forces and stresses, and our own scripts fit the constants to them. Outside our DFT code they also relax the atoms, and they correct VASP's stress for its cutoff."}, "notes": ["VASP strained the relaxed crystal, in rev-vdW-DF2."], "caution": "Some of these results are doubtful; see the notes after them.", "values": {"bulk_modulus_in_GPa": 58, "shear_modulus_in_GPa": 20, "Young's_modulus_in_GPa": 54}, "structure": {"cell": {"a": 8.884, "b": 5.448, "c": 7.164}, "sites": [["Ba", "4c", 0.1841, 0.25, 0.158], ["S", "4c", 0.0643, 0.25, 0.6902], ["O", "4c", 0.1888, 0.25, 0.5502], ["O", "4c", 0.4134, 0.25, 0.8971], ["O", "8d", 0.0809, 0.027, 0.8127]], "relaxed_in": "rev-vdW-DF2", "starting_structure": "a measured one from the Crystallography Open Database"}, "notes_on_the_results": {"notes": ["Elastic constants in GPa (atoms relaxed under strains of about 1%, x along a and y in the plane of a and b): C₁₁ = 95.7, C₁₂ = 52.3, C₁₃ = 34.2, C₂₂ = 83.7, C₂₃ = 30.9, C₃₃ = 110, C₄₄ = 6.7, C₅₅ = 29.7, C₆₆ = 25.3.", "A polycrystal, by Hill's mean: bulk modulus 58.1 GPa, shear modulus 20.2 GPa, Young's modulus 54.2 GPa, Poisson's ratio 0.34. The crystal is so anisotropic that the mean is only a rough guide, since Reuss's and Voigt's bounds put the shear modulus between 16.6 and 23.8 GPa."]}, "run_times": {"this_calculation": ["The learned potential PET-OMat, finite-difference Hessian to precondition DFT's relaxation, 7 runs (24 atoms): 10 to 16 s each on 4 vCPUs (Intel Xeon), summing to 87 s.", "VASP, rev-vdW-DF2 relaxation in a fixed cell for the elastic constants, 7 runs (24 atoms, 48 k-points): from 2.5 min (2 steps) to 10 min (5 steps) on 32 vCPUs (AMD EPYC), summing to 47 min.", "Together these used 25 vCPU-hours."]}}